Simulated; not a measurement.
{"formula": "BaGe7N10", "space_group": "Pc", "property": "band gap", "method": {"name": "HSE06, without phonons or spin–orbit coupling, but for the values that name the coupling", "program": "dft", "known_error": "In our tests on 150 semiconductors to which it gave 1 to 4 eV, HSE06 missed the measured gap by 0.3 eV on average, and was up to about 1 eV too narrow in ionic ones."}, "notes": ["Coordinates of k are in the reciprocal axes of the conventional cell."], "structure": {"cell": {"a": 7.249, "b": 7.067, "c": 10.167, "beta": 106.08}, "sites": [["Ba", "2a", 0.0003, 0.0757, 0], ["Ge", "2a", 0.1081, 0.3751, 0.3584], ["Ge", "2a", 0.2908, 0.362, 0.6745], ["Ge", "2a", 0.4154, 0.031, 0.3413], ["Ge", "2a", 0.4735, 0.37, 0.9805], ["Ge", "2a", 0.609, 0.0294, 0.6525], ["Ge", "2a", 0.6627, 0.3805, 0.2844], ["Ge", "2a", 0.849, 0.3922, 0.5951], ["N", "2a", 0.07, 0.3876, 0.5349], ["N", "2a", 0.1936, 0.1448, 0.332], ["N", "2a", 0.25, 0.4097, 0.844], ["N", "2a", 0.3866, 0.1245, 0.6882], ["N", "2a", 0.4596, 0.4621, 0.145], ["N", "2a", 0.5186, 0.1159, 0.9954], ["N", "2a", 0.6434, 0.1266, 0.3077], ["N", "2a", 0.6751, 0.498, 0.9444], ["N", "2a", 0.821, 0.158, 0.6555], ["N", "2a", 0.8787, 0.4156, 0.2258]], "relaxed_in": "r²SCAN", "starting_structure": "a calculated one from the Materials Project"}, "values": {"band_gap_eV": 3.82, "gap_type": "indirect", "valence_top_at": "zone-boundary point k = (0.5, 0.5, 0)", "conduction_bottom_at": "Γ", "least_direct_gap_eV": 3.92, "least_direct_gap_at": "Γ", "band_gap_with_spin_orbit_eV": 3.83}, "ground_state": {"method": "r²SCAN", "program": "dft", "energy_above_hull_meV_per_atom": 29, "band_gap_eV": 2.88, "magnetic_order": "none"}, "notes_on_the_results": {"notes": ["The gap with spin–orbit coupling is HSE06's, plus the 0.01 eV that the coupling adds to the gap in r²SCAN on this structure."]}, "run_times": {"this_property": ["HSE06 single point with band energies (36 atoms, 24 k-points, bands at 4 k-points): 37 s on 32 vCPUs (AMD EPYC).", "r²SCAN+SOC single point with band energies (36 atoms, 24 k-points, with a search for the band edges over many further k-points): 3.9 min on 16 vCPUs (AMD EPYC).", "Together these used 82 vCPU-minutes.", "Of these, the runs added for a study of the band edges with spin–orbit coupling (methods run: r²SCAN+SOC) used 62 vCPU-minutes.", "A calculation may also rest on runs that weren't added for it."]}}